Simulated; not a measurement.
{"formula": "ZnInCl3", "space_group": "P1", "property": "orbital make-up of the electronic states", "method": {"name": "r²SCAN+rVV10, with Löwdin's projections of the states", "program": "our DFT code", "known_error": "In our tests on 61 crystals, our DFT code and VASP agreed within 0.05 eV on a centre and 1 point on a share nine times in ten, but another choice of orbitals often changes a share by 10 to 60% of itself, and typically moves a centre by 0.1 eV, or by 0.3 for an early metal's d and 0.7 for a metal's p."}, "notes": ["Our DFT code projects the states on free atoms' orbitals, made orthogonal by Löwdin's method, and our own script averages over energy, so counts and shares are approximate.", "A shell's centre is the mean energy of the middle 80% of its filled states, over all its element's atoms, and its marks are the means around their 10% and 90% points. Its count includes its share of the bonds, so a formally empty shell has one too.", "In our tests against measurement (in arXiv:1505.05245 and arXiv:2007.11150), r²SCAN put the d states of Zn and Cd 1.6 to 3.2 eV too high.", "Energies are from the valence-band top, and states are counted down to −17 eV. A shell may have gaps between its marks, so its centre is a mean and needn't be a level. Weight in a distant band can pull a mark far out, and the centre too.", "The shares of the highest filled and the lowest empty state are means over any states that are degenerate with them. Those within 0.3 eV can differ, since a flatter band nearby can outweigh that state.", "The rest of the states lies in shells that aren't named, such as most elements' outer s, or in no orbital, as between the atoms. Most metals' empty p shells aren't projected on, so their neighbours' counts and shares take in part of that weight.", "These states are calculated without spin–orbit coupling, which would split In 5p.", "The remaining notes are on the crystal's structure and ground state.", "The gap of a halide in r²SCAN+rVV10 is typically 25 to 35% too narrow, by our tests."], "caution": "The crystal's structure or ground state is in some doubt; see the notes after the results.", "values": {"filled_shells": {"Zn 3d": {"electrons_per_atom": 10.0, "centre_eV": -6.1, "lower_mark_eV": -6.4, "upper_mark_eV": -4.7}, "In 5s": {"electrons_per_atom": 1.9, "centre_eV": -1.8, "lower_mark_eV": -4.3, "upper_mark_eV": -0.1}, "In 5p": {"electrons_per_atom": 0.8, "centre_eV": null, "lower_mark_eV": null, "upper_mark_eV": -1.2}, "Cl 3p": {"electrons_per_atom": 5.6, "centre_eV": -2.63, "lower_mark_eV": -5.0, "upper_mark_eV": -1.3}}, "shares_within_0.3_eV_of_the_valence_band_top_percent": {"In 5s": 52, "Cl 3p": 43, "In 5p": 3, "Zn 3d": 1, "the rest": 1}, "shares_within_0.3_eV_of_the_conduction_band_bottom_percent": {"In 5p": 82, "Cl 3p": 5, "In 5s": 1, "the rest": 12}, "shares_of_the_highest_filled_state_percent": {"In 5s": 51, "Cl 3p": 44, "In 5p": 3, "the rest": 1}, "shares_of_the_lowest_empty_state_percent": {"In 5p": 83, "Cl 3p": 3, "the rest": 13}}, "structure": {"cell": {"a": 6.306, "b": 5.942, "c": 7.115, "alpha": 82.07, "beta": 90.02, "gamma": 87.5}, "sites": [["Zn", "1a", 0, 0, 0], ["Zn", "1a", 0.4996, 0.0463, 0.6944], ["In", "1a", 0.0511, 0.6495, 0.5584], ["In", "1a", 0.5576, 0.5227, 0.1553], ["Cl", "1a", 0.0331, 0.6228, -0.0067], ["Cl", "1a", 0.3067, 0.2214, 0.4524], ["Cl", "1a", 0.3424, 0.1215, 0.9746], ["Cl", "1a", 0.5215, 0.6707, 0.6867], ["Cl", "1a", 0.8391, 0.1666, 0.7198], ["Cl", "1a", 0.8139, 0.087, 0.2444]], "relaxed_in": "r²SCAN+rVV10", "starting_structure": "a calculated one from the Open Quantum Materials Database"}, "ground_state": {"method": "r²SCAN+rVV10", "program": "our DFT code", "energy_above_hull_meV_per_atom": 11, "magnetic_order": "none"}, "notes_on_the_results": {"notes": ["Part of In 5p lies far down, among the s bands, which pull its lower mark down to −15.0 eV, and can pull its centre too, which comes out at −5.06 eV, so neither is given as a value.", "The remaining notes are on the crystal's structure and ground state.", "The crystal's relaxation moved far from the starting structure."]}, "run_times": {"this_property": ["Our DFT code, r²SCAN+rVV10 single point with density of states (10 atoms, 80 k-points, 720-point k-mesh for the density of states): 39 s on 16 vCPUs (AMD EPYC)."]}}